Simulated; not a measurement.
{"formula": "RbCu2VS4", "space_group": "Ama2", "property": "relaxed structure and formation energy", "method": {"name": "r²SCAN", "program": "dft", "known_error": "On compounds other than oxides and halides in our tests, it missed measured formation enthalpies by 0.06 eV per atom and volumes by 1.6% on average. Its competing phases and elements may have used one too. Put on one zero, their energies agreed within 0.13 meV per atom in nine of ten, but about one magnetic run in fifty ended in another state."}, "notes": ["A learned potential took the relaxation's first steps, and DFT finished it. No distortion of lower symmetry was looked for, except any that an order of spins or orbitals brings, so the crystal may be unstable against one.", "The hull is built from a list of measured and predicted phases of these elements, in the same method. Most of those were relaxed by a learned potential and then loosely by DFT, which in a few left the potential's cell as it was.", "In our tests the cohesive energies of 22 transition metals missed by 0.4 eV per atom on average, and a compound carries its elements' errors in proportion.", "A label such as Cu1 counts that element's sites, in the structure's order.", "The formation energy is relative to bcc Rb, fcc Cu, bcc V and orthorhombic S₈.", "Our list of phases has no other structure of this formula, so none was compared.", "r²SCAN puts Cu's and Ag's filled d levels too high, so such a compound's gap is typically 0.6 to 1.1 eV too narrow, and can close."], "values": {"formation_energy_eV_per_atom": -0.987, "energy_above_hull_meV_per_atom": 0, "cohesive_energy_eV_per_atom": 4.11, "band_gap_eV": 1.28, "gap_is_direct": false, "least_direct_gap_eV": 1.39, "density_g_per_cm3": 3.54, "volume_Å3_per_atom": 22.95, "magnetic_order": "none", "dimensions_of_bonding": 3, "is_polar": true, "nearest_neighbours_Å": {"V–S": 2.15, "Cu–S": 2.28, "Rb–S": 3.4}, "neighbours": {"Rb": "9 S at 3.40 to 3.72 Å [2 more S at 4.28 Å]", "Cu1 and Cu2": "4 S at 2.28 to 2.29 Å and 2 V at 2.69 to 2.70 Å [CuS₄ tetrahedron, angles 102 to 118°]", "V": "4 S (1 at 2.15, 2 at 2.18 and 1 at 2.22 Å) and 4 Cu (1 at 2.69 and 3 at 2.70 Å) [VS₄ tetrahedron]", "S1": "1 V at 2.15 Å, 1 Cu at 2.28 Å (V–S–Cu 75°) and 4 Rb (1 at 3.40, 1 at 3.49 and 2 at 3.72 Å)", "S2": "1 V at 2.22 Å, 3 Cu at 2.29 Å and 1 Rb at 3.49 Å", "S3": "1 V at 2.18 Å, 2 Cu at 2.28 Å and 2 Rb at 3.52 and 3.67 Å"}, "shortest_distances_of_other_pairs_Å": {"Cu–Cu": 3.7}, "lowest_mixture_of_other_formulas": [{"formula": "Cu3VS4", "space_group": "P-43m", "share_of_atoms": 0.5, "formation_energy_eV_per_atom": -0.718, "structure_is_from": "the Materials Project"}, {"formula": "Rb2CuVS4", "space_group": "Fddd", "share_of_atoms": 0.5, "formation_energy_eV_per_atom": -1.217, "structure_is_from": "the Materials Project"}], "energy_above_that_mixture_meV_per_atom": -19}, "measured": ["Measured at an unlisted temperature: a = 7.382 Å, b = 18.187 Å and c = 5.413 Å (Tillinski et al., Acta Crystallographica C, 2001; COD 2011900). The relaxed volume is 1.0% larger. In the measured cell, the relaxed fractional coordinates put every atom within 0.07 Å of its measured place.", "Measured: band gap 1.45 eV (optical measurement).", "Measured: volume 22.71 Å³/atom (293 K, diffraction)."], "structure": {"cell": {"a": 7.404, "b": 18.397, "c": 5.391}, "sites": [["Rb", "4b", 0.25, 0.1826, 0], ["Cu", "4a", 0, 0, 0.2629], ["Cu", "4b", 0.25, 0.396, 0.2464], ["V", "4b", 0.25, 0.3934, 0.7468], ["S", "4b", 0.25, 0.2991, 0.5096], ["S", "4b", 0.25, 0.4927, 0.5137], ["S", "8c", 0.0095, 0.3942, 0.9814]], "relaxed_in": "r²SCAN", "before_relaxation": {"source": "a measured one from the Crystallography Open Database", "space_group": "Ama2", "cell": {"a": 7.382, "b": 18.187, "c": 5.413}, "sites": [["Rb", "4b", 0.25, 0.1822, 0], ["Cu", "4a", 0, 0, 0.2703], ["Cu", "4b", 0.25, 0.3943, 0.2479], ["V", "4b", 0.25, 0.3911, 0.7486], ["S", "4b", 0.25, 0.296, 0.5118], ["S", "4b", 0.25, 0.4924, 0.5159], ["S", "8c", 0.0076, 0.3908, 0.9807]]}}, "notes_on_the_results": {"notes": ["Through its 4 S, Cu1 shares edges with 2 V, and corners with 6 Cu (Cu–S–Cu 108 to 114°). Through its 4 S, Cu2 shares edges with 2 V, and corners with 4 Cu (Cu–S–Cu 110 to 114°). Through its 4 S, V shares edges with 4 Cu. That count leaves out Rb.", "The relaxed crystal is itself among the listed phases, one from the Materials Project, and the Materials Project or the COD lists a sample in its space group.", "No moments survive from a start with parallel spins.", "The band gap is indirect, from the zone-boundary point k = (0, 0.5, 0.5) to Γ. The least direct gap lies at the zone-boundary point k = (0, 0.5, 0.5). Here k is in the reciprocal axes of the conventional cell."]}, "run_times": {"relaxation_and_ground_state": ["r²SCAN single point, 2 runs (16 atoms): 35 s (36 k-points, spin-polarised) and 45 s (135 k-points) on 4 vCPUs (Intel Xeon).", "r²SCAN relaxation (16 atoms, 36 k-points, 5 steps): 8 s on 16 vCPUs (AMD EPYC).", "r²SCAN single point with band energies, 2 runs (16 atoms, 36 k-points): 9 s (bands at 44 k-points) and 21 s (bands at 50 k-points) on 16 vCPUs.", "Together these used 15 vCPU-minutes."]}}